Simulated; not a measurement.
{"formula": "BiCu3S3", "space_group": "P2_12_12_1", "property": "optical phonons", "units": {"highest phonon at Γ without LO–TO splitting": "cm⁻¹", "highest phonon at Γ with LO–TO splitting": "cm⁻¹", "TO phonon at Γ": "cm⁻¹", "LO phonon at Γ": "cm⁻¹"}, "notes": ["The starting structure is a measured one from the Crystallography Open Database, with 28 atoms in the primitive cell.", "A method without structure_from relaxed the crystal itself. Its time sums all of its runs on this crystal, with any search of magnetic orders. A method with structure_from starts from that ground state, whose runs its time leaves out, and so does one with relaxed_again_from, which then relaxes the crystal by its own method. Runs on elements and free atoms, which many crystals share, are mostly left out too. Machines differ, so like runs' times can differ severalfold. K-points are counted before symmetry."], "notes_on_several_methods": [{"methods": ["B3LYP", "HSE06", "HSE06+D3", "HSEsol", "PBE0", "r²SCAN0", "r²SCANh"], "note": "The force constants come from a coarser k-mesh than usual, and are corrected by the change that r²SCAN shows between the two."}, {"methods": ["B3LYP in our DFT code, on the structure from B3LYP", "HSE06+D3 in our DFT code, on the structure from HSE06+D3", "HSEsol in our DFT code, on the structure from HSEsol", "r²SCANh in our DFT code, on the structure from r²SCANh"], "note": "Those differ slightly, which adds to the error of any difference between the runs, and can by itself fail a check."}], "caution": "Some of these results are doubtful; see the notes after them.", "calculated": {"learned potentials": [{"method": "PET-MAD, harmonic, on a structure that the potential relaxed and DFT didn't", "program": "the learned potential PET-MAD", "relaxed_again_from": "r²SCAN", "calculation": "harmonic phonons in a learned potential", "values": {"highest phonon at Γ without LO–TO splitting": 350}, "vCPU_hours": 0.18, "longest_run": "phonopy, phonon spectrum and thermal properties from given force constants (28 atoms): 2 s on 4 vCPUs (AMD EPYC)"}, {"method": "PET-OMAD, harmonic, on a structure that the potential relaxed and DFT didn't", "program": "the learned potential PET-OMAD", "relaxed_again_from": "r²SCAN", "calculation": "harmonic phonons in a learned potential", "values": {"highest phonon at Γ without LO–TO splitting": 361}, "vCPU_hours": 0.17, "longest_run": "phonopy, phonon spectrum and thermal properties from given force constants (28 atoms): 2 s on 4 vCPUs (AMD EPYC)"}, {"method": "PET-OMat, harmonic, on a structure that the potential relaxed and DFT didn't", "program": "the learned potential PET-OMat", "relaxed_again_from": "r²SCAN", "calculation": "harmonic phonons in a learned potential", "values": {"highest phonon at Γ without LO–TO splitting": 334}, "vCPU_hours": 0.13, "longest_run": "phonopy, phonon spectrum and thermal properties from given force constants (28 atoms): 2 s on 4 vCPUs (AMD EPYC)"}], "the local density approximation": [{"method": "LDA", "program": "our DFT code", "structure_from": "LDA", "calculation": "lattice dynamics at Γ", "caution": "Some of these results are doubtful; see the notes after them.", "values": {"highest phonon at Γ without LO–TO splitting": 372}, "vCPU_hours": 9.8, "longest_run": "Our DFT code, LDA DFPT Γ-point phonons with their ground state (28 atoms, 320 k-points): 32 min on 16 vCPUs (Intel Xeon)"}, {"method": "LDA", "program": "our DFT code", "structure_from": "LDA", "calculation": "the dielectric response", "qualified_as": {"TO phonon at Γ": "the highest polar mode's", "LO phonon at Γ": "the highest of several in any direction"}, "caution": "Some of these results are doubtful; see the notes after them.", "values": {"highest phonon at Γ with LO–TO splitting": 372, "TO phonon at Γ": 368, "LO phonon at Γ": 368}, "vCPU_hours": 10, "longest_run": "Our DFT code, LDA DFPT Γ-point phonons with their ground state (28 atoms, 320 k-points): 32 min on 16 vCPUs (Intel Xeon)", "notes_on_the_results": {"notes": ["In LDA, whose gaps are usually too narrow, the least direct gap is only 0.77 eV, and spin–orbit coupling is left out, so ε∞, which screens the LO–TO splitting, may be far off."]}}], "GGAs": [{"method": "AM05", "program": "VASP 6.6.1", "structure_from": "AM05", "calculation": "lattice dynamics at Γ", "values": {"highest phonon at Γ without LO–TO splitting": 357}}, {"method": "BLYP", "program": "our DFT code", "structure_from": "BLYP", "calculation": "lattice dynamics at Γ", "values": {"highest phonon at Γ without LO–TO splitting": 303}, "vCPU_hours": 3.8, "longest_run": "Our DFT code, BLYP DFPT Γ-point phonons with their ground state (28 atoms, 144 k-points): 11 min on 16 vCPUs (AMD EPYC)"}, {"method": "BLYP", "program": "our DFT code", "structure_from": "BLYP", "calculation": "the dielectric response", "qualified_as": {"TO phonon at Γ": "the highest polar mode's", "LO phonon at Γ": "the highest of several in any direction"}, "caution": "Some of these results are doubtful; see the notes after them.", "values": {"highest phonon at Γ with LO–TO splitting": 304, "TO phonon at Γ": 303, "LO phonon at Γ": 304}, "vCPU_hours": 1.7, "longest_run": "Our DFT code, BLYP DFPT Γ-point phonons, permittivity and Born charges with their ground state (28 atoms, 54 k-points, 54-point k-mesh for the density and further k-points of its own for the field's response): 6.5 min on 16 vCPUs (AMD EPYC)", "notes_on_the_results": {"notes": ["In BLYP, whose gaps are usually too narrow, the least direct gap is only 0.86 eV, and spin–orbit coupling is left out, so ε∞, which screens the LO–TO splitting, may be far off."]}}, {"method": "PBE", "program": "our DFT code", "structure_from": "PBE", "calculation": "lattice dynamics at Γ", "values": {"highest phonon at Γ without LO–TO splitting": 327}, "vCPU_hours": 168, "longest_run": "Our DFT code, PBE DFPT Γ-point phonons with their ground state (28 atoms, 300 k-points): 4.4 h on 32 vCPUs (Intel Xeon)"}, {"method": "PBE", "program": "our DFT code", "structure_from": "PBE", "calculation": "the dielectric response", "qualified_as": {"TO phonon at Γ": "the highest polar mode's", "LO phonon at Γ": "the highest of several in any direction"}, "caution": "Some of these results are doubtful; see the notes after them.", "values": {"highest phonon at Γ with LO–TO splitting": 328, "TO phonon at Γ": 327, "LO phonon at Γ": 328}, "vCPU_hours": 21, "longest_run": "Our DFT code, PBE DFPT Γ-point phonons, permittivity and Born charges with their ground state (28 atoms, 72 k-points, 480-point k-mesh for the field's response in a reduced basis): 80 min on 16 vCPUs (AMD EPYC)", "notes_on_the_results": {"notes": ["In PBE, whose gaps are usually too narrow, the least direct gap is only 0.62 eV, and spin–orbit coupling is left out, so ε∞, which screens the LO–TO splitting, may be far off."]}}, {"method": "PBEsol", "program": "our DFT code", "structure_from": "PBEsol", "calculation": "lattice dynamics at Γ", "caution": "Some of these results are doubtful; see the notes after them.", "values": {"highest phonon at Γ without LO–TO splitting": 355}, "vCPU_hours": 11, "longest_run": "Our DFT code, PBEsol DFPT Γ-point phonons with their ground state (28 atoms, 320 k-points): 30 min on 16 vCPUs (Intel Xeon)"}, {"method": "PBEsol", "program": "our DFT code", "structure_from": "PBEsol", "calculation": "the dielectric response", "qualified_as": {"TO phonon at Γ": "the highest polar mode's", "LO phonon at Γ": "the highest of several in any direction"}, "caution": "Some of these results are doubtful; see the notes after them.", "values": {"highest phonon at Γ with LO–TO splitting": 355, "TO phonon at Γ": 351, "LO phonon at Γ": 351}, "vCPU_hours": 3.7, "longest_run": "Our DFT code, PBEsol DFPT Γ-point phonons, permittivity and Born charges with their ground state (28 atoms, 90 k-points, 90-point k-mesh for the density and further k-points of its own for the field's response): 14 min on 16 vCPUs (Intel Xeon)", "notes_on_the_results": {"notes": ["In PBEsol, whose gaps are usually too narrow, the least direct gap is only 0.80 eV, and spin–orbit coupling is left out, so ε∞, which screens the LO–TO splitting, may be far off."]}}, {"method": "PBEsol, harmonic, on the crystal relaxed again in that", "program": "our DFT code", "relaxed_again_from": "r²SCAN", "calculation": "harmonic phonons", "qualified_as": {"highest phonon at Γ without LO–TO splitting": "relaxed again to a volume 9% smaller than its ground state's", "highest phonon at Γ with LO–TO splitting": "relaxed again to a volume 9% smaller than its ground state's"}, "caution": "Some of these results are doubtful; see the notes after them.", "values": {"highest phonon at Γ without LO–TO splitting": 357, "highest phonon at Γ with LO–TO splitting": 357}, "vCPU_hours": 85, "longest_run": "Our DFT code, PBEsol single point (56 atoms, 64 k-points): 5.4 min on 16 vCPUs (AMD EPYC)", "notes_on_the_results": {"notes": ["In PBEsol the crystal relaxed again to a volume 9% smaller than its ground state's. So a difference from a value for the ground state's structure may be partly the structure's."]}}, {"method": "revPBE", "program": "our DFT code", "structure_from": "revPBE", "calculation": "lattice dynamics at Γ", "values": {"highest phonon at Γ without LO–TO splitting": 314}, "vCPU_hours": 3.6, "longest_run": "Our DFT code, revPBE DFPT Γ-point phonons with their ground state (28 atoms, 160 k-points): 11 min on 16 vCPUs (AMD EPYC)"}, {"method": "revPBE", "program": "our DFT code", "structure_from": "revPBE", "calculation": "the dielectric response", "qualified_as": {"TO phonon at Γ": "the highest polar mode's", "LO phonon at Γ": "the highest of several in any direction"}, "values": {"highest phonon at Γ with LO–TO splitting": 314, "TO phonon at Γ": 314, "LO phonon at Γ": 314}, "vCPU_hours": 1.6, "longest_run": "Our DFT code, revPBE DFPT Γ-point phonons, permittivity and Born charges with their ground state (28 atoms, 54 k-points, 54-point k-mesh for the density and further k-points of its own for the field's response): 6.0 min on 16 vCPUs (AMD EPYC)", "notes_on_the_results": {"notes": ["In revPBE, whose gaps are usually too narrow, the least direct gap is only 0.92 eV, and spin–orbit coupling is left out, so ε∞, which screens the LO–TO splitting, may be far off."]}}, {"method": "RPBE", "program": "our DFT code", "structure_from": "RPBE", "calculation": "lattice dynamics at Γ", "values": {"highest phonon at Γ without LO–TO splitting": 310}, "vCPU_hours": 4.2, "longest_run": "Our DFT code, RPBE DFPT Γ-point phonons with their ground state (28 atoms, 144 k-points): 9.3 min on 16 vCPUs (AMD EPYC)"}, {"method": "RPBE", "program": "our DFT code", "structure_from": "RPBE", "calculation": "the dielectric response", "qualified_as": {"TO phonon at Γ": "the highest polar mode's", "LO phonon at Γ": "the highest of several in any direction"}, "caution": "Some of these results are doubtful; see the notes after them.", "values": {"highest phonon at Γ with LO–TO splitting": 311, "TO phonon at Γ": 310, "LO phonon at Γ": 311}, "vCPU_hours": 3.1, "longest_run": "Our DFT code, RPBE DFPT Γ-point phonons, permittivity and Born charges with their ground state (28 atoms, 54 k-points, 54-point k-mesh for the density and further k-points of its own for the field's response): 12 min on 16 vCPUs (AMD EPYC)", "notes_on_the_results": {"notes": ["In RPBE, whose gaps are usually too narrow, the least direct gap is only 0.90 eV, and spin–orbit coupling is left out, so ε∞, which screens the LO–TO splitting, may be far off."]}}], "GGAs with dispersion forces": [{"method": "BEEF-vdW", "program": "VASP 6.6.1", "structure_from": "BEEF-vdW", "calculation": "lattice dynamics at Γ", "caution": "Some of these results are doubtful; see the notes after them.", "values": {"highest phonon at Γ without LO–TO splitting": 317}, "notes_on_the_results": {"notes": ["The lowest frequency is too near zero to tell whether the crystal would distort, since for such a vibration a real one under 20 cm⁻¹ can't be told from an imaginary one."]}}, {"method": "optB86b-vdW", "program": "VASP 6.6.1", "structure_from": "optB86b-vdW", "calculation": "lattice dynamics at Γ", "values": {"highest phonon at Γ without LO–TO splitting": 345}}, {"method": "optB88-vdW", "program": "VASP 6.6.1", "structure_from": "optB88-vdW", "calculation": "lattice dynamics at Γ", "values": {"highest phonon at Γ without LO–TO splitting": 335}}, {"method": "PBE+D3", "program": "our DFT code", "structure_from": "PBE+D3", "calculation": "lattice dynamics at Γ", "caution": "Some of these results are doubtful; see the notes after them.", "values": {"highest phonon at Γ without LO–TO splitting": 362}, "vCPU_hours": 79, "longest_run": "Our DFT code, PBE+D3 DFPT Γ-point phonons with their ground state (28 atoms, 320 k-points): 2.0 h on 32 vCPUs (AMD EPYC)"}, {"method": "PBE+D3", "program": "our DFT code", "structure_from": "PBE+D3", "calculation": "the dielectric response", "qualified_as": {"TO phonon at Γ": "the highest polar mode's", "LO phonon at Γ": "the highest of several in any direction"}, "caution": "Some of these results are doubtful; see the notes after them.", "values": {"highest phonon at Γ with LO–TO splitting": 362, "TO phonon at Γ": 355, "LO phonon at Γ": 355}, "vCPU_hours": 108, "longest_run": "Our DFT code, PBE+D3 DFPT Γ-point phonons, permittivity and Born charges with their ground state (28 atoms, 90 k-points, 480-point k-mesh for the field's response in a reduced basis): 2.7 h on 16 vCPUs (Intel Xeon)", "notes_on_the_results": {"notes": ["In PBE+D3, whose gaps are usually too narrow, the least direct gap is only 0.78 eV, and spin–orbit coupling is left out, so ε∞, which screens the LO–TO splitting, may be far off."]}}, {"method": "rev-vdW-DF2", "program": "VASP 6.6.1", "structure_from": "rev-vdW-DF2", "calculation": "lattice dynamics at Γ", "values": {"highest phonon at Γ without LO–TO splitting": 345}}, {"method": "revPBE+D3", "program": "our DFT code", "structure_from": "revPBE+D3", "calculation": "lattice dynamics at Γ", "caution": "Some of these results are doubtful; see the notes after them.", "values": {"highest phonon at Γ without LO–TO splitting": 379}, "vCPU_hours": 11, "longest_run": "Our DFT code, revPBE+D3 DFPT Γ-point phonons with their ground state (28 atoms, 336 k-points): 36 min on 16 vCPUs (Intel Xeon)"}, {"method": "revPBE+D3", "program": "our DFT code", "structure_from": "revPBE+D3", "calculation": "the dielectric response", "qualified_as": {"TO phonon at Γ": "the highest polar mode's", "LO phonon at Γ": "the highest of several in any direction"}, "caution": "Some of these results are doubtful; see the notes after them.", "values": {"highest phonon at Γ with LO–TO splitting": 379, "TO phonon at Γ": 372, "LO phonon at Γ": 372}, "vCPU_hours": 3.7, "longest_run": "Our DFT code, revPBE+D3 DFPT Γ-point phonons, permittivity and Born charges with their ground state (28 atoms, 90 k-points, 90-point k-mesh for the density and further k-points of its own for the field's response): 14 min on 16 vCPUs (Intel Xeon)", "notes_on_the_results": {"notes": ["In revPBE+D3, whose gaps are usually too narrow, the least direct gap is only 0.77 eV, and spin–orbit coupling is left out, so ε∞, which screens the LO–TO splitting, may be far off."]}}, {"method": "rVV10", "program": "VASP 6.6.1", "structure_from": "rVV10", "calculation": "lattice dynamics at Γ", "caution": "Some of these results are doubtful; see the notes after them.", "values": {"highest phonon at Γ without LO–TO splitting": 329}, "notes_on_the_results": {"notes": ["The lowest frequency is too near zero to tell whether the crystal would distort, since for such a vibration a real one under 20 cm⁻¹ can't be told from an imaginary one."]}}, {"method": "vdW-DF-cx", "program": "VASP 6.6.1", "structure_from": "vdW-DF-cx", "calculation": "lattice dynamics at Γ", "caution": "Some of these results are doubtful; see the notes after them.", "values": {"highest phonon at Γ without LO–TO splitting": 353}}, {"method": "vdW-DF2", "program": "VASP 6.6.1", "structure_from": "vdW-DF2", "calculation": "lattice dynamics at Γ", "caution": "Some of these results are doubtful; see the notes after them.", "values": {"highest phonon at Γ without LO–TO splitting": 347}}, {"method": "vdW-DF3-opt2", "program": "VASP 6.6.1", "structure_from": "vdW-DF3-opt2", "calculation": "lattice dynamics at Γ", "values": {"highest phonon at Γ without LO–TO splitting": 345}}], "meta-GGAs": [{"method": "LAK", "program": "VASP 6.6.1", "structure_from": "LAK", "calculation": "lattice dynamics at Γ", "values": {"highest phonon at Γ without LO–TO splitting": 332}}, {"method": "MS2", "program": "VASP 6.6.1", "structure_from": "MS2", "calculation": "lattice dynamics at Γ", "caution": "Some of these results are doubtful; see the notes after them.", "values": {"highest phonon at Γ without LO–TO splitting": 351}}, {"method": "OFR2", "program": "VASP 6.6.1", "structure_from": "OFR2", "calculation": "lattice dynamics at Γ", "values": {"highest phonon at Γ without LO–TO splitting": 353}}, {"method": "revTPSS", "program": "VASP 6.6.1", "structure_from": "revTPSS", "calculation": "lattice dynamics at Γ", "caution": "Some of these results are doubtful; see the notes after them.", "values": {"highest phonon at Γ without LO–TO splitting": 353}}, {"method": "r²SCAN", "program": "our DFT code", "structure_from": "r²SCAN", "calculation": "lattice dynamics at Γ", "values": {"highest phonon at Γ without LO–TO splitting": 346}, "vCPU_hours": 9.0, "longest_run": "Our DFT code, r²SCAN DFPT Γ-point phonons with their ground state (28 atoms, 180 k-points): 24 min on 16 vCPUs (Intel Xeon)"}, {"method": "r²SCAN", "program": "our DFT code", "structure_from": "r²SCAN", "calculation": "the dielectric response", "qualified_as": {"TO phonon at Γ": "the highest polar mode's", "LO phonon at Γ": "the highest of several in any direction"}, "values": {"highest phonon at Γ with LO–TO splitting": 346, "TO phonon at Γ": 346, "LO phonon at Γ": 346}, "vCPU_hours": 1.6, "longest_run": "Our DFT code, r²SCAN DFPT Γ-point phonons, permittivity and Born charges with their ground state (28 atoms, 54 k-points, 54-point k-mesh for the density and further k-points of its own for the field's response): 6.0 min on 16 vCPUs (AMD EPYC)", "notes_on_the_results": {"notes": ["In r²SCAN, whose gaps are usually too narrow, the least direct gap is only 1.14 eV, and spin–orbit coupling is left out, so ε∞, which screens the LO–TO splitting, may be far off."]}}, {"method": "r²SCAN+D3", "program": "our DFT code", "structure_from": "r²SCAN+D3", "calculation": "lattice dynamics at Γ", "values": {"highest phonon at Γ without LO–TO splitting": 361}, "vCPU_hours": 3.9, "longest_run": "Our DFT code, r²SCAN+D3 DFPT Γ-point phonons with their ground state (28 atoms, 180 k-points): 11 min on 16 vCPUs (AMD EPYC)"}, {"method": "r²SCAN+D3", "program": "our DFT code", "structure_from": "r²SCAN+D3", "calculation": "the dielectric response", "qualified_as": {"TO phonon at Γ": "the highest polar mode's", "LO phonon at Γ": "the highest of several in any direction"}, "values": {"highest phonon at Γ with LO–TO splitting": 361, "TO phonon at Γ": 358, "LO phonon at Γ": 358}, "vCPU_hours": 1.4, "longest_run": "Our DFT code, r²SCAN+D3 DFPT Γ-point phonons, permittivity and Born charges with their ground state (28 atoms, 48 k-points, further k-points of its own for the field's response): 5.4 min on 16 vCPUs (AMD EPYC)", "notes_on_the_results": {"notes": ["In r²SCAN+D3, whose gaps are usually too narrow, the least direct gap is only 1.14 eV, and spin–orbit coupling is left out, so ε∞, which screens the LO–TO splitting, may be far off."]}}, {"method": "r²SCAN+D4", "program": "our DFT code", "structure_from": "r²SCAN+D4", "calculation": "lattice dynamics at Γ", "values": {"highest phonon at Γ without LO–TO splitting": 356}, "vCPU_hours": 19, "longest_run": "Our DFT code, r²SCAN+D4 finite-difference Γ-point phonons with their ground state (28 atoms, 54 k-points): 38 min on 16 vCPUs (Intel Xeon)"}, {"method": "r²SCAN+D4", "program": "our DFT code", "structure_from": "r²SCAN+D4", "calculation": "the dielectric response", "qualified_as": {"TO phonon at Γ": "the highest polar mode's", "LO phonon at Γ": "the highest of several in any direction"}, "values": {"highest phonon at Γ with LO–TO splitting": 356, "TO phonon at Γ": 355, "LO phonon at Γ": 355}, "vCPU_hours": 11, "longest_run": "Our DFT code, r²SCAN+D4 finite-difference Γ-point phonons with their ground state (28 atoms, 54 k-points): 38 min on 16 vCPUs (Intel Xeon)", "notes_on_the_results": {"notes": ["In r²SCAN, whose gaps are usually too narrow, the least direct gap is only 1.14 eV, and spin–orbit coupling is left out, so ε∞, which screens the LO–TO splitting, may be far off."]}}, {"method": "r²SCAN+rVV10", "program": "our DFT code", "structure_from": "r²SCAN+rVV10", "calculation": "lattice dynamics at Γ", "values": {"highest phonon at Γ without LO–TO splitting": 357}, "vCPU_hours": 19, "longest_run": "Our DFT code, r²SCAN+rVV10 finite-difference Γ-point phonons with their ground state (28 atoms, 180 k-points): 49 min on 16 vCPUs (AMD EPYC)"}, {"method": "r²SCAN+rVV10", "program": "our DFT code", "structure_from": "r²SCAN+rVV10", "calculation": "the dielectric response", "qualified_as": {"TO phonon at Γ": "the highest polar mode's", "LO phonon at Γ": "the highest of several in any direction"}, "values": {"highest phonon at Γ with LO–TO splitting": 357, "TO phonon at Γ": 355, "LO phonon at Γ": 355}, "vCPU_hours": 6.3, "longest_run": "Our DFT code, r²SCAN+rVV10 finite-difference Γ-point phonons with their ground state (28 atoms, 48 k-points): 22 min on 16 vCPUs (Intel Xeon)", "notes_on_the_results": {"notes": ["In r²SCAN, whose gaps are usually too narrow, the least direct gap is only 1.12 eV, and spin–orbit coupling is left out, so ε∞, which screens the LO–TO splitting, may be far off."]}}, {"method": "r²SCAN, harmonic", "program": "our DFT code", "structure_from": "r²SCAN", "calculation": "harmonic phonons", "values": {"highest phonon at Γ without LO–TO splitting": 346, "highest phonon at Γ with LO–TO splitting": 346}, "vCPU_hours": 209, "longest_run": "Our DFT code, r²SCAN single point (56 atoms, 64 k-points): 11 min on 16 vCPUs (Intel Xeon)"}, {"method": "SCAN", "program": "VASP 6.6.1", "structure_from": "SCAN", "calculation": "lattice dynamics at Γ", "caution": "Some of these results are doubtful; see the notes after them.", "values": {"highest phonon at Γ without LO–TO splitting": 355}, "notes_on_the_results": {"notes": ["The lowest frequency is too near zero to tell whether the crystal would distort, since for such a vibration a real one under 20 cm⁻¹ can't be told from an imaginary one."]}}], "hybrid functionals": [{"method": "B3LYP", "program": "our DFT code", "structure_from": "B3LYP", "calculation": "lattice dynamics at Γ", "values": {"highest phonon at Γ without LO–TO splitting": 327}, "vCPU_hours": 42, "longest_run": "Our DFT code, B3LYP DFPT Γ-point phonons with their ground state (28 atoms, 8 k-points): 76 min on 32 vCPUs (Intel Xeon)"}, {"method": "B3LYP", "program": "our DFT code", "structure_from": "B3LYP", "calculation": "the dielectric response", "qualified_as": {"TO phonon at Γ": "the highest polar mode's", "LO phonon at Γ": "the highest of several in any direction"}, "values": {"highest phonon at Γ with LO–TO splitting": 328, "TO phonon at Γ": 327, "LO phonon at Γ": 328}, "vCPU_hours": 59, "longest_run": "Our DFT code, B3LYP DFPT Γ-point phonons with their ground state (28 atoms, 8 k-points): 76 min on 32 vCPUs (Intel Xeon)"}, {"method": "HSE06", "program": "our DFT code", "structure_from": "HSE06", "calculation": "lattice dynamics at Γ", "values": {"highest phonon at Γ without LO–TO splitting": 340}, "vCPU_hours": 10, "longest_run": "Our DFT code, HSE06 DFPT Γ-point phonons with their ground state (28 atoms, 8 k-points): 16 min on 32 vCPUs (AMD EPYC)"}, {"method": "HSE06+D3", "program": "our DFT code", "structure_from": "HSE06+D3", "calculation": "lattice dynamics at Γ", "values": {"highest phonon at Γ without LO–TO splitting": 367}, "vCPU_hours": 7.7, "longest_run": "Our DFT code, HSE06+D3 DFPT Γ-point phonons with their ground state (28 atoms, 8 k-points): 25 min on 16 vCPUs (Intel Xeon)"}, {"method": "HSE06+D3", "program": "our DFT code", "structure_from": "HSE06+D3", "calculation": "the dielectric response", "qualified_as": {"TO phonon at Γ": "the highest polar mode's", "LO phonon at Γ": "the highest of several in any direction"}, "values": {"highest phonon at Γ with LO–TO splitting": 367, "TO phonon at Γ": 364, "LO phonon at Γ": 364}, "vCPU_hours": 48, "longest_run": "Our DFT code, HSE06 DFPT permittivity and Born charges with their ground state (28 atoms, 24 k-points): 67 min on 32 vCPUs (Intel Xeon)"}, {"method": "HSEsol", "program": "our DFT code", "structure_from": "HSEsol", "calculation": "lattice dynamics at Γ", "values": {"highest phonon at Γ without LO–TO splitting": 358}, "vCPU_hours": 35, "longest_run": "Our DFT code, HSEsol DFPT Γ-point phonons with their ground state (28 atoms, 8 k-points): 63 min on 32 vCPUs (Intel Xeon)"}, {"method": "HSEsol", "program": "our DFT code", "structure_from": "HSEsol", "calculation": "the dielectric response", "qualified_as": {"TO phonon at Γ": "the highest polar mode's", "LO phonon at Γ": "the highest of several in any direction"}, "values": {"highest phonon at Γ with LO–TO splitting": 358, "TO phonon at Γ": 358, "LO phonon at Γ": 358}, "vCPU_hours": 58, "longest_run": "Our DFT code, HSEsol DFPT Γ-point phonons with their ground state (28 atoms, 8 k-points): 63 min on 32 vCPUs (Intel Xeon)"}, {"method": "PBE0", "program": "our DFT code", "structure_from": "PBE0", "calculation": "lattice dynamics at Γ", "values": {"highest phonon at Γ without LO–TO splitting": 342}, "vCPU_hours": 40, "longest_run": "Our DFT code, PBE0 DFPT Γ-point phonons with their ground state (28 atoms, 8 k-points): 73 min on 32 vCPUs (Intel Xeon)"}, {"method": "r²SCAN0", "program": "our DFT code", "structure_from": "r²SCAN0", "calculation": "lattice dynamics at Γ", "values": {"highest phonon at Γ without LO–TO splitting": 349}, "vCPU_hours": 30, "longest_run": "Our DFT code, r²SCAN0 DFPT Γ-point phonons with their ground state (28 atoms, 8 k-points): 54 min on 32 vCPUs (AMD EPYC)"}, {"method": "r²SCANh", "program": "our DFT code", "structure_from": "r²SCANh", "calculation": "lattice dynamics at Γ", "values": {"highest phonon at Γ without LO–TO splitting": 345}, "vCPU_hours": 37, "longest_run": "Our DFT code, r²SCANh DFPT Γ-point phonons with their ground state (28 atoms, 8 k-points): 66 min on 32 vCPUs (Intel Xeon)"}, {"method": "r²SCANh", "program": "our DFT code", "structure_from": "r²SCANh", "calculation": "the dielectric response", "qualified_as": {"TO phonon at Γ": "the highest polar mode's", "LO phonon at Γ": "the highest of several in any direction"}, "values": {"highest phonon at Γ with LO–TO splitting": 345, "TO phonon at Γ": 345, "LO phonon at Γ": 345}, "vCPU_hours": 68, "longest_run": "Our DFT code, r²SCANh DFPT Γ-point phonons with their ground state (28 atoms, 8 k-points): 69 min on 32 vCPUs (Intel Xeon)"}]}, "without_a_value": [{"methods": ["the dielectric response, on HSE06 in our DFT code", "the dielectric response, on PBE0 in our DFT code", "the dielectric response, on r²SCAN0 in our DFT code"], "why": "It ran, and gave no value of this that we count. Its report says: This tool's values are printed only as calculated, and are too unsure to count as results. The response to a field didn't converge with the k-points of our usual mesh, and no finer one was run."}, {"methods": ["lattice dynamics at Γ, on r²SCAN-L in VASP"], "why": "It gave no result. The electrons did not reach self-consistency in VASP."}], "notes_on_the_results": {"notes_on_several_methods": [{"methods": ["LDA", "PBEsol", "PBE+D3", "revPBE+D3", "vdW-DF-cx", "vdW-DF2", "MS2", "revTPSS"], "note": "Its relaxation moved far from the starting structure, so its bonding may differ from the real crystal's."}, {"methods": ["BLYP in our DFT code, on the structure from BLYP", "PBEsol in our DFT code, on the structure from PBEsol", "revPBE in our DFT code, on the structure from revPBE", "RPBE in our DFT code, on the structure from RPBE", "revPBE+D3 in our DFT code, on the structure from revPBE+D3", "r²SCAN in our DFT code, on the structure from r²SCAN", "r²SCAN+D3 in our DFT code, on the structure from r²SCAN+D3"], "note": "The k-mesh may be coarse for the vibrations. It wasn't refined further, since a small error in their forces would change the static permittivity by under 4%."}, {"methods": ["B3LYP in our DFT code, on the structure from B3LYP", "HSE06+D3 in our DFT code, on the structure from HSE06+D3", "HSEsol in our DFT code, on the structure from HSEsol", "r²SCANh in our DFT code, on the structure from r²SCANh"], "note": "The field's k-mesh was a little too coarse. So the response is corrected by two thirds of the change that r²SCAN shows from that mesh to a converged one, since HSE06's electronic permittivity changed by about that share in our tests."}]}}